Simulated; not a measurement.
{"pair": "F–Pt", "atomic_numbers": [9, 78], "series": ["Short-range repulsion between F and another atom", "Short-range repulsion between Pt and another atom"], "about": "The energy of two neutral atoms as they're pushed together, over that of the separate atoms in the same method. It sets how an ion scatters and slows in plasma etching, sputtering and implantation. Each value is that of the lowest electronic state found with the nuclei at rest. A real collision can be too fast to stay in that state, and can eject electrons, and in a solid the neighbours change the last few eV.", "method": "All-electron calculations in PySCF, spin-unrestricted, with scalar relativity (spin-free X2C), Gaussian nuclei, density fitting and no spin–orbit coupling. The basis is Dyall's uncontracted all-electron triple-zeta one, to which we added even-tempered diffuse functions, and d and f functions in its gaps. It has no counterpoise correction. Of the functionals, r²SCAN is the main one, and only ωB97M-V has a term for dispersion.", "search": "At each distance r²SCAN searched the spins and the numbers of filled σ, π, δ and φ orbitals, in the like double-zeta basis, with real orbitals and the symmetry C2v. It moved one electron at a time, tried the neighbouring distances' configurations and orbitals, and tried opposite spins on the two atoms. The other methods ranked up to twelve of its configurations within 2 eV of its lowest, in that basis. Its own lowest few and each of theirs were then run in the triple-zeta basis, where each method gives its lowest. They all start from r²SCAN's orbitals, so they can miss a state that it puts higher or lacks, as where Hartree–Fock would part the two spins further, or slide into another of the same symmetry. No solution's stability was tested, so one may be a saddle point, and too high. For each free atom, up to eight within 2 eV were run in every method. A d-block atom was also run from every high-spin filling of its s and d orbitals, and of their hybrids. Under about 100 eV, Hartree–Fock then made a like search of its own for the pair, and gives the lower of its two results. MP2 and CCSD(T) weren't run on that search's states.", "correlated_methods": "CCSD(T) is unrestricted MP2 in the triple-zeta basis, plus the difference between CCSD(T) and MP2 in the double-zeta one, without its highest empty orbitals. For the pair it's the lowest over the configurations that are lowest in r²SCAN, ωB97M-V or MP2. A run with an amplitude over 0.6 has broken down, and isn't counted, for the pair or for an atom. CCSD(T) also needs the same Hartree–Fock determinant in both bases. So under 100 eV it isn't given where a jump in the difference between their MP2 correlation energies suggests otherwise, as at about 0.2% of points. MP2 and CCSD(T) correlate the outer 17 of the 87 electrons, and are given only at distances where a gap still lies between those and the rest. In MP2 tests of four heavy pairs that freeze shallow shells, that raised the repulsion by up to 4% at 20 to 110 eV, and by up to 16% at a few eV.", "formulas": "ZBL, Kr–C and Molière aren't calculations of this pair. They're the general screened Coulomb formulas that simulators of sputtering and implantation use, with the last two on Firsov's screening length, as in SDTrimSP's manual (Mutzke et al., report IPP 2019-02).", "numerical_checks": "A sample of 89 pairs was searched again, about twice as widely. Atoms with open d shells are the hardest to search, and there is one such atom in 39 of those pairs, and two in 14. Of the sample's 1845 distances, the second search was over 0.05 eV lower at 5 (at worst by 0.08 eV, for Mg–La at 2.2 Å, or 4% of its energy of 2.11 eV), and the first at 4 (at worst by 0.12 eV, for Br–Zr at 2 Å, or 7.1% of its energy of -1.67 eV). At 24 test geometries of 12 pairs, a much finer grid, exact integrals on the same density, and dropping fewer nearly dependent functions each moved r²SCAN's repulsion by at most 0.004 eV, and at most 0.7%.", "lab_check": "This sort of pair hasn't been checked against measurements, which we have only for pairs of noble gases. Pairs of noble gases missed our check against 26 curves of 14 pairs, which were fitted to the scattering of fast beams between 1954 and 1974, and mostly come from one review (Leonas, Sov. Phys. Usp. 15, 266 (1973)). At the middles of those curves, from 0.4 to 78 eV, r²SCAN's closest approach is off by a mean 5.4% (the mark was 5%, the signed mean is +3.7% and the worst 13%), CCSD(T)'s by 5.4% and the ZBL formula's by 9.7%. In its changes between pairs, of a mean 0.61 Å, r²SCAN is off by 21% (the mark was a third), with the right sign in 219 of the 222 over 0.1 Å.", "doubts": ["All the methods lack spin–orbit coupling, which is strong in Pt. In rough tests of six pairs with W, Pt, Pb or Bi (smeared r²SCAN without spin, in the double-zeta basis), it raised the repulsion by 8 to 48% at 2 to 5 eV, and moved it by up to 5% near 35 eV, and by at most 0.6% over 200 eV. So the last few eV are probably too low, and the free atom's spin needn't be the real one's."], "free_atoms_in_r²SCAN": {"F": {"spin": 1, "highest_filled_level_eV": -10.77}, "Pt": {"spin": 2, "highest_filled_level_eV": -5.54}}, "energies_eV": [{"distance_Å": 0.25, "r²SCAN": 6741.8, "LDA": 6731.4, "PBE0": 6740.7, "ωB97M-V": 6743.0, "Hartree–Fock": 6744.3, "MP2": 6743.0, "CCSD(T)": 6743.5, "ZBL": 7409.6, "Kr–C": 6922.4, "Molière": 6963.5}, {"distance_Å": 0.3, "r²SCAN": 4334.2, "LDA": 4326.0, "PBE0": 4333.2, "ωB97M-V": 4334.8, "Hartree–Fock": 4335.7, "MP2": 4334.1, "CCSD(T)": 4334.8, "ZBL": 4810.3, "Kr–C": 4493.9, "Molière": 4692.4}, {"distance_Å": 0.35, "r²SCAN": 2893.5, "LDA": 2886.7, "PBE0": 2892.8, "ωB97M-V": 2894.0, "Hartree–Fock": 2894.2, "MP2": 2892.8, "CCSD(T)": 2893.4, "ZBL": 3259.2, "Kr–C": 3038.9, "Molière": 3308.3}, {"distance_Å": 0.4, "r²SCAN": 2009.8, "LDA": 2003.6, "PBE0": 2009.2, "ωB97M-V": 2010.3, "Hartree–Fock": 2010.7, "MP2": 2009.6, "CCSD(T)": 2010.1, "ZBL": 2283.2, "Kr–C": 2120.3, "Molière": 2407.4}, {"distance_Å": 0.45, "r²SCAN": 1437.9, "LDA": 1432.0, "PBE0": 1437.3, "ωB97M-V": 1438.4, "Hartree–Fock": 1439.3, "MP2": 1438.4, "CCSD(T)": 1438.8, "ZBL": 1643.1, "Kr–C": 1517.1, "Molière": 1792.1}, {"distance_Å": 0.5, "r²SCAN": 1045.4, "LDA": 1040.1, "PBE0": 1044.9, "ωB97M-V": 1045.9, "Hartree–Fock": 1047.0, "MP2": 1046.4, "CCSD(T)": 1046.7, "ZBL": 1208.7, "Kr–C": 1108.4, "Molière": 1356.5}, {"distance_Å": 0.6, "r²SCAN": 565.9, "LDA": 561.7, "PBE0": 565.5, "ωB97M-V": 566.2, "Hartree–Fock": 566.9, "MP2": 566.7, "CCSD(T)": 566.9, "ZBL": 688.8, "Kr–C": 622.2, "Molière": 805.3}, {"distance_Å": 0.7, "r²SCAN": 318.0, "LDA": 314.4, "PBE0": 317.7, "ωB97M-V": 318.1, "Hartree–Fock": 319.0, "MP2": 318.3, "CCSD(T)": 318.6, "ZBL": 413.6, "Kr–C": 368.0, "Molière": 493.8}, {"distance_Å": 0.8, "r²SCAN": 185.9, "LDA": 182.5, "PBE0": 185.6, "ωB97M-V": 186.0, "Hartree–Fock": 187.7, "MP2": 186.0, "CCSD(T)": 186.5, "ZBL": 258.1, "Kr–C": 226.3, "Molière": 309.5}, {"distance_Å": 0.9, "r²SCAN": 110.9, "LDA": 107.8, "PBE0": 110.8, "ωB97M-V": 111.1, "Hartree–Fock": 113.7, "MP2": 111.3, "CCSD(T)": 111.7, "ZBL": 166.0, "Kr–C": 143.3, "Molière": 197.3}, {"distance_Å": 1.0, "r²SCAN": 65.7, "LDA": 63.0, "PBE0": 65.81, "ωB97M-V": 66.14, "Hartree–Fock": 69.09, "MP2": 65.95, "CCSD(T)": 66.6, "ZBL": 109.4, "Kr–C": 92.76, "Molière": 127.3}, {"distance_Å": 1.1, "r²SCAN": 37.62, "LDA": 35.24, "PBE0": 37.84, "ωB97M-V": 38.17, "Hartree–Fock": 41.12, "MP2": 37.78, "CCSD(T)": 38.47, "ZBL": 73.63, "Kr–C": 61.06, "Molière": 82.99}, {"distance_Å": 1.2, "r²SCAN": 20.15, "LDA": 18.06, "PBE0": 20.44, "ωB97M-V": 20.73, "Hartree–Fock": 23.58, "MP2": 20.3, "CCSD(T)": 20.92, "ZBL": 50.47, "Kr–C": 40.72, "Molière": 54.55}, {"distance_Å": 1.3, "r²SCAN": 9.474, "LDA": 7.624, "PBE0": 9.825, "ωB97M-V": 10.06, "Hartree–Fock": 12.79, "MP2": 9.629, "CCSD(T)": 10.16, "ZBL": 35.17, "Kr–C": 27.44, "Molière": 36.11}, {"distance_Å": 1.4, "r²SCAN": 3.131, "LDA": 1.482, "PBE0": 3.527, "ωB97M-V": 3.699, "Hartree–Fock": 6.335, "MP2": 3.32, "CCSD(T)": 3.749, "ZBL": 24.89, "Kr–C": 18.64, "Molière": 24.05}, {"distance_Å": 1.5, "r²SCAN": -0.487, "LDA": -1.972, "PBE0": -0.064, "ωB97M-V": 0.044, "Hartree–Fock": 2.589, "MP2": -0.265, "CCSD(T)": 0.078, "ZBL": 17.86, "Kr–C": 12.74, "Molière": 16.1}, {"distance_Å": 1.6, "r²SCAN": -2.429, "LDA": -3.783, "PBE0": -1.999, "ωB97M-V": -1.957, "Hartree–Fock": 0.374, "MP2": -2.186, "CCSD(T)": -1.927, "ZBL": 12.98, "Kr–C": 8.76, "Molière": 10.82}], "closest_approach": {"about": "The turning point of a head-on collision with that energy in the centre-of-mass frame, by interpolating each method's energies.", "values": [{"energy_eV": 1, "distance_Å": {"r²SCAN": 1.451, "LDA": 1.411, "PBE0": 1.464, "ωB97M-V": 1.468, "Hartree–Fock": 1.557, "MP2": 1.457, "CCSD(T)": 1.469, "ZBL": 2.544, "Kr–C": 2.2, "Molière": 2.218}, "formulas'_errors_in_%_of_r²SCAN's_distance": {"ZBL": 75.3, "Kr–C": 51.6, "Molière": 52.8}, "of_the_methods_but_Hartree–Fock": {"spread_in_%_of_r²SCAN's_distance": 4.0, "against_ZBL": "all stop the atoms closer together"}}, {"energy_eV": 3, "distance_Å": {"r²SCAN": 1.403, "LDA": 1.369, "PBE0": 1.412, "ωB97M-V": 1.415, "Hartree–Fock": 1.487, "MP2": 1.407, "CCSD(T)": 1.416, "ZBL": 2.11, "Kr–C": 1.892, "Molière": 1.93}, "formulas'_errors_in_%_of_r²SCAN's_distance": {"ZBL": 50.4, "Kr–C": 34.9, "Molière": 37.5}, "of_the_methods_but_Hartree–Fock": {"spread_in_%_of_r²SCAN's_distance": 3.3, "against_ZBL": "all stop the atoms closer together"}}, {"energy_eV": 10, "distance_Å": {"r²SCAN": 1.294, "LDA": 1.272, "PBE0": 1.298, "ωB97M-V": 1.301, "Hartree–Fock": 1.337, "MP2": 1.295, "CCSD(T)": 1.302, "ZBL": 1.685, "Kr–C": 1.565, "Molière": 1.62}, "formulas'_errors_in_%_of_r²SCAN's_distance": {"ZBL": 30.2, "Kr–C": 20.9, "Molière": 25.2}, "of_the_methods_but_Hartree–Fock": {"spread_in_%_of_r²SCAN's_distance": 2.3, "against_ZBL": "all stop the atoms closer together"}}, {"energy_eV": 30, "distance_Å": {"r²SCAN": 1.138, "LDA": 1.126, "PBE0": 1.139, "ωB97M-V": 1.141, "Hartree–Fock": 1.158, "MP2": 1.139, "CCSD(T)": 1.142, "ZBL": 1.345, "Kr–C": 1.277, "Molière": 1.345}, "formulas'_errors_in_%_of_r²SCAN's_distance": {"ZBL": 18.2, "Kr–C": 12.2, "Molière": 18.2}, "of_the_methods_but_Hartree–Fock": {"spread_in_%_of_r²SCAN's_distance": 1.5, "against_ZBL": "all stop the atoms closer together"}}, {"energy_eV": 100, "distance_Å": {"r²SCAN": 0.92, "LDA": 0.914, "PBE0": 0.92, "ωB97M-V": 0.921, "Hartree–Fock": 0.926, "MP2": 0.921, "CCSD(T)": 0.922, "ZBL": 1.022, "Kr–C": 0.982, "Molière": 1.056}, "formulas'_errors_in_%_of_r²SCAN's_distance": {"ZBL": 11.1, "Kr–C": 6.8, "Molière": 14.8}, "of_the_methods_but_Hartree–Fock": {"spread_in_%_of_r²SCAN's_distance": 0.8, "against_ZBL": "all stop the atoms closer together"}}, {"energy_eV": 300, "distance_Å": {"r²SCAN": 0.711, "LDA": 0.708, "PBE0": 0.71, "ωB97M-V": 0.711, "Hartree–Fock": 0.711, "MP2": 0.711, "CCSD(T)": 0.711, "ZBL": 0.767, "Kr–C": 0.741, "Molière": 0.807}, "formulas'_errors_in_%_of_r²SCAN's_distance": {"ZBL": 8.0, "Kr–C": 4.3, "Molière": 13.5}, "of_the_methods_but_Hartree–Fock": {"spread_in_%_of_r²SCAN's_distance": 0.4, "against_ZBL": "all stop the atoms closer together"}}, {"energy_eV": 1000, "distance_Å": {"r²SCAN": 0.507, "LDA": 0.506, "PBE0": 0.507, "ωB97M-V": 0.507, "Hartree–Fock": 0.507, "MP2": 0.507, "CCSD(T)": 0.507, "ZBL": 0.532, "Kr–C": 0.517, "Molière": 0.558}, "formulas'_errors_in_%_of_r²SCAN's_distance": {"ZBL": 5.0, "Kr–C": 2.0, "Molière": 10.0}, "of_the_methods_but_Hartree–Fock": {"spread_in_%_of_r²SCAN's_distance": 0.2, "against_ZBL": "all stop the atoms closer together"}}, {"energy_eV": 3000, "distance_Å": {"r²SCAN": 0.3453, "LDA": 0.345, "PBE0": 0.3453, "ωB97M-V": 0.3453, "Hartree–Fock": 0.3453, "MP2": 0.3453, "CCSD(T)": 0.3453, "ZBL": 0.3613, "Kr–C": 0.3517, "Molière": 0.3649}, "formulas'_errors_in_%_of_r²SCAN's_distance": {"ZBL": 4.6, "Kr–C": 1.9, "Molière": 5.7}, "of_the_methods_but_Hartree–Fock": {"spread_in_%_of_r²SCAN's_distance": 0.1, "against_ZBL": "all stop the atoms closer together"}}]}, "momentum_transfer_cross_section": {"about": "The classical scattering integral of 1 − cos θ over the impact area, at that energy in the centre-of-mass frame, by our own quadrature. A calculated curve counts only where it's positive, so the pair's attraction is left out. The nuclear stopping is the energy that the moving atom loses to one at rest, integrated over the impact area, and so is that area times half its loss in a head-on collision. It's for the elements' mean masses, and leaves out electronic stopping.", "values": [{"energy_eV": 100, "area_Å²": {"r²SCAN": 3.1, "LDA": 3.05, "PBE0": 3.1, "ωB97M-V": 3.1, "Hartree–Fock": 3.15, "MP2": 3.1, "CCSD(T)": 3.11, "ZBL": 3.89, "Kr–C": 3.58, "Molière": 4.08}, "formulas'_errors_in_%_of_r²SCAN's_area": {"ZBL": 25.6, "Kr–C": 15.5, "Molière": 31.7}, "nuclear_stopping": {"F on Pt": {"energy_in_the_laboratory_eV": 110, "eV_Å²": {"r²SCAN": 54.9, "ZBL": 69.0}}, "Pt on F": {"energy_in_the_laboratory_eV": 1127, "eV_Å²": {"r²SCAN": 564.0, "ZBL": 709.0}}}}, {"energy_eV": 300, "area_Å²": {"r²SCAN": 1.92, "LDA": 1.91, "PBE0": 1.92, "ωB97M-V": 1.92, "Hartree–Fock": 1.93, "MP2": 1.92, "CCSD(T)": 1.92, "ZBL": 2.26, "Kr–C": 2.11, "Molière": 2.48}, "formulas'_errors_in_%_of_r²SCAN's_area": {"ZBL": 17.6, "Kr–C": 9.6, "Molière": 28.9}, "nuclear_stopping": {"F on Pt": {"energy_in_the_laboratory_eV": 329, "eV_Å²": {"r²SCAN": 102.0, "ZBL": 120.0}}, "Pt on F": {"energy_in_the_laboratory_eV": 3381, "eV_Å²": {"r²SCAN": 1050.0, "ZBL": 1240.0}}}}, {"energy_eV": 1000, "area_Å²": {"r²SCAN": 1.02, "LDA": 1.01, "PBE0": 1.02, "ωB97M-V": 1.02, "Hartree–Fock": 1.02, "MP2": 1.02, "CCSD(T)": 1.02, "ZBL": 1.14, "Kr–C": 1.07, "Molière": 1.26}, "formulas'_errors_in_%_of_r²SCAN's_area": {"ZBL": 11.9, "Kr–C": 5.1, "Molière": 24.2}, "nuclear_stopping": {"F on Pt": {"energy_in_the_laboratory_eV": 1097, "eV_Å²": {"r²SCAN": 180.0, "ZBL": 202.0}}, "Pt on F": {"energy_in_the_laboratory_eV": 11268, "eV_Å²": {"r²SCAN": 1850.0, "ZBL": 2070.0}}}}, {"energy_eV": 3000, "area_Å²": {"r²SCAN": 0.503, "LDA": 0.502, "PBE0": 0.503, "ωB97M-V": 0.503, "Hartree–Fock": 0.503, "MP2": 0.503, "CCSD(T)": 0.503, "ZBL": 0.55, "Kr–C": 0.521, "Molière": 0.586}, "formulas'_errors_in_%_of_r²SCAN's_area": {"ZBL": 9.4, "Kr–C": 3.5, "Molière": 16.4}, "nuclear_stopping": {"F on Pt": {"energy_in_the_laboratory_eV": 3292, "eV_Å²": {"r²SCAN": 268.0, "ZBL": 293.0}}, "Pt on F": {"energy_in_the_laboratory_eV": 33805, "eV_Å²": {"r²SCAN": 2750.0, "ZBL": 3010.0}}}}]}, "electronic_states": {"about": "In r²SCAN. The screening is the energy as a share of the bare nuclei's repulsion. The spin is the excess of electrons with one spin over those with the other, or 2S. Where S² is well over S(S + 1), the determinant mixes several spin states, and its spin needn't be the true ground state's. Other methods' spins are given where their lowest configuration's differs. A dipole is positive if the second atom's end is. The next configuration's energy is over the lowest's, and is given only where one that was run lies within 1 eV. It has to differ in its numbers of σ, π, δ or φ electrons, or of doubly filled orbitals.", "values": [{"distance_Å": 0.25, "screening": 0.167, "electrons": "31 σ, 36 π, 16 δ, 4 φ", "spin": 1, "S²": 0.76, "highest_filled_level_eV": -4.19, "dipole_D": 1.12, "starts_tried": 5}, {"distance_Å": 0.3, "screening": 0.129, "electrons": "31 σ, 36 π, 16 δ, 4 φ", "spin": 1, "S²": 0.76, "highest_filled_level_eV": -6.47, "dipole_D": 1.68, "next_configuration_eV": 0.65, "starts_tried": 6}, {"distance_Å": 0.35, "screening": 0.1, "electrons": "31 σ, 36 π, 16 δ, 4 φ", "spin": 1, "S²": 0.76, "highest_filled_level_eV": -6.24, "dipole_D": 1.64, "next_configuration_eV": 0.2, "starts_tried": 6}, {"distance_Å": 0.4, "screening": 0.0795, "electrons": "31 σ, 36 π, 16 δ, 4 φ", "spin": 1, "S²": 0.76, "highest_filled_level_eV": -6.07, "dipole_D": 1.33, "next_configuration_eV": 0.19, "starts_tried": 6}, {"distance_Å": 0.45, "screening": 0.064, "electrons": "32 σ, 35 π, 16 δ, 4 φ", "spin": 1, "S²": 0.76, "highest_filled_level_eV": -5.91, "dipole_D": -1.97, "next_configuration_eV": 0.09, "starts_tried": 6}, {"distance_Å": 0.5, "screening": 0.0517, "electrons": "32 σ, 35 π, 16 δ, 4 φ", "spin": 1, "S²": 0.76, "highest_filled_level_eV": -5.59, "dipole_D": -2.66, "starts_tried": 10}, {"distance_Å": 0.6, "screening": 0.0336, "electrons": "32 σ, 35 π, 16 δ, 4 φ", "spin": 1, "S²": 0.76, "highest_filled_level_eV": -4.94, "dipole_D": -1.5, "starts_tried": 10}, {"distance_Å": 0.7, "screening": 0.022, "electrons": "32 σ, 35 π, 16 δ, 4 φ", "spin": 1, "S²": 0.76, "highest_filled_level_eV": -4.72, "dipole_D": -1.83, "starts_tried": 9}, {"distance_Å": 0.8, "screening": 0.0147, "electrons": "32 σ, 35 π, 16 δ, 4 φ", "spin": 1, "S²": 0.75, "highest_filled_level_eV": -4.43, "dipole_D": -2.7, "starts_tried": 12}, {"distance_Å": 0.9, "screening": 0.00987, "electrons": "32 σ, 35 π, 16 δ, 4 φ", "spin": 1, "S²": 0.76, "highest_filled_level_eV": -3.94, "dipole_D": -3.3, "starts_tried": 12}, {"distance_Å": 1.0, "screening": 0.0065, "electrons": "32 σ, 35 π, 16 δ, 4 φ", "spin": 1, "S²": 0.76, "highest_filled_level_eV": -3.66, "dipole_D": -3.26, "starts_tried": 11}, {"distance_Å": 1.1, "screening": 0.00409, "electrons": "32 σ, 35 π, 16 δ, 4 φ", "spin": 1, "S²": 0.76, "highest_filled_level_eV": -3.81, "dipole_D": -2.64, "starts_tried": 10}, {"distance_Å": 1.2, "screening": 0.00239, "electrons": "32 σ, 35 π, 16 δ, 4 φ", "spin": 1, "S²": 0.76, "highest_filled_level_eV": -4.29, "dipole_D": -1.74, "starts_tried": 9}, {"distance_Å": 1.3, "screening": 0.00122, "electrons": "32 σ, 35 π, 16 δ, 4 φ", "spin": 1, "S²": 0.76, "highest_filled_level_eV": -4.87, "dipole_D": -0.84, "starts_tried": 11}, {"distance_Å": 1.4, "screening": 0.000434, "electrons": "32 σ, 35 π, 16 δ, 4 φ", "spin": 1, "S²": 0.76, "highest_filled_level_eV": -5.41, "dipole_D": -0.02, "starts_tried": 12}, {"distance_Å": 1.5, "screening": -7.22e-05, "electrons": "32 σ, 35 π, 16 δ, 4 φ", "spin": 1, "S²": 0.76, "highest_filled_level_eV": -5.83, "dipole_D": 0.74, "next_configuration_eV": 0.71, "starts_tried": 14}, {"distance_Å": 1.6, "screening": -0.000384, "electrons": "32 σ, 35 π, 16 δ, 4 φ", "spin": 1, "S²": 0.77, "highest_filled_level_eV": -6.14, "dipole_D": 1.43, "next_configuration_eV": 0.41, "starts_tried": 19}]}, "convergence_with_the_basis": [{"distance_Å": 0.35, "r²SCAN_eV": {"double_zeta": 2917.3, "triple_zeta": 2893.5, "quadruple_zeta": 2890.9}, "triple_over_quadruple_in_%": 0.1}, {"distance_Å": 0.7, "r²SCAN_eV": {"double_zeta": 324.8, "triple_zeta": 318.0, "quadruple_zeta": 316.9}, "triple_over_quadruple_in_%": 0.4}, {"distance_Å": 1.1, "r²SCAN_eV": {"double_zeta": 38.37, "triple_zeta": 37.62, "quadruple_zeta": 37.48}, "triple_over_quadruple_in_%": 0.4}, {"distance_Å": 1.4, "r²SCAN_eV": {"double_zeta": 3.326, "triple_zeta": 3.131, "quadruple_zeta": 3.106}, "triple_over_quadruple_in_%": 0.8}], "against_VASP": {"about": "How close VASP's PAW files can come. These are other runs than those above: r²SCAN without spin and with Fermi smearing of 0.3 eV, for the pair and its atoms, so that both codes treat spin and occupations alike. The values are free energies. VASP had its PBE-made files, a cubic box of 11 Å and the stated cutoff. Its error is against PySCF with all electrons, and includes those of its frozen cores, its overlapping spheres, its cutoff and its box, and that of PySCF's basis. The box's reached 3.5% in tests with Cs, at 3 eV. VASP's error is given as a percentage only where the all-electron repulsion is over 3 eV. A null is a run that didn't converge or finish, as VASP's may not where its spheres overlap far.", "values": [{"distance_Å": 0.8, "all_electrons_eV": 185.2, "VASP_eV": {"F and Pt at 400 eV": 150.8, "F and Pt_pv at 400 eV": 213.0, "F_h_GW and Pt_sv_GW at 900 eV": 208.6}, "error_in_%": {"F and Pt at 400 eV": -18.6, "F and Pt_pv at 400 eV": 15.0, "F_h_GW and Pt_sv_GW at 900 eV": 12.6}}, {"distance_Å": 0.9, "all_electrons_eV": 110.2, "VASP_eV": {"F and Pt at 400 eV": 91.85, "F and Pt_pv at 400 eV": 124.7, "F_h_GW and Pt_sv_GW at 900 eV": 124.7}, "error_in_%": {"F and Pt at 400 eV": -16.7, "F and Pt_pv at 400 eV": 13.2, "F_h_GW and Pt_sv_GW at 900 eV": 13.1}}, {"distance_Å": 1.0, "all_electrons_eV": 65.11, "VASP_eV": {"F and Pt at 400 eV": 55.17, "F and Pt_pv at 400 eV": 71.33, "F_h_GW and Pt_sv_GW at 900 eV": 73.83}, "error_in_%": {"F and Pt at 400 eV": -15.3, "F and Pt_pv at 400 eV": 9.5, "F_h_GW and Pt_sv_GW at 900 eV": 13.4}}, {"distance_Å": 1.1, "all_electrons_eV": 37.07, "VASP_eV": {"F and Pt at 400 eV": 32.05, "F and Pt_pv at 400 eV": 39.56, "F_h_GW and Pt_sv_GW at 900 eV": 41.48}, "error_in_%": {"F and Pt at 400 eV": -13.5, "F and Pt_pv at 400 eV": 6.7, "F_h_GW and Pt_sv_GW at 900 eV": 11.9}}, {"distance_Å": 1.2, "all_electrons_eV": 19.62, "VASP_eV": {"F and Pt at 400 eV": 17.49, "F and Pt_pv at 400 eV": 20.77, "F_h_GW and Pt_sv_GW at 900 eV": 21.28}, "error_in_%": {"F and Pt at 400 eV": -10.9, "F and Pt_pv at 400 eV": 5.9, "F_h_GW and Pt_sv_GW at 900 eV": 8.5}}, {"distance_Å": 1.3, "all_electrons_eV": 8.949, "VASP_eV": {"F and Pt at 400 eV": 8.341, "F and Pt_pv at 400 eV": 9.619, "F_h_GW and Pt_sv_GW at 900 eV": 9.472}, "error_in_%": {"F and Pt at 400 eV": -6.8, "F and Pt_pv at 400 eV": 7.5, "F_h_GW and Pt_sv_GW at 900 eV": 5.8}}, {"distance_Å": 1.4, "all_electrons_eV": 2.599, "VASP_eV": {"F and Pt at 400 eV": 2.654, "F and Pt_pv at 400 eV": 3.032, "F_h_GW and Pt_sv_GW at 900 eV": 2.796}}, {"distance_Å": 1.5, "all_electrons_eV": -1.054, "VASP_eV": {"F and Pt at 400 eV": -0.807, "F and Pt_pv at 400 eV": -0.784, "F_h_GW and Pt_sv_GW at 900 eV": -0.949}}, {"distance_Å": 1.6, "all_electrons_eV": -3.055, "VASP_eV": {"F and Pt at 400 eV": -2.818, "F and Pt_pv at 400 eV": -2.892, "F_h_GW and Pt_sv_GW at 900 eV": -2.986}}, {"distance_Å": 1.8, "all_electrons_eV": -4.446, "VASP_eV": {"F and Pt at 400 eV": -4.321, "F and Pt_pv at 400 eV": -4.374, "F_h_GW and Pt_sv_GW at 900 eV": -4.404}}, {"distance_Å": 2.0, "all_electrons_eV": -4.317, "VASP_eV": {"F and Pt at 400 eV": -4.256, "F and Pt_pv at 400 eV": -4.276, "F_h_GW and Pt_sv_GW at 900 eV": -4.285}}]}, "run_times": ["a free atom's levels in PySCF, in r²SCAN and then Hartree–Fock, to choose its frozen core, 2 runs (1 atoms): 3 to 10 s each on 16 vCPUs (AMD EPYC).", "all-electron runs of a free atom in PySCF: a search of its configurations in r²SCAN, and then LDA, PBE0, ωB97M-V, Hartree–Fock, MP2 and CCSD(T), 2 runs (1 atoms): 6 to 421 s each on 16 vCPUs (AMD EPYC).", "all-electron runs of the pair at each distance in PySCF: a search of its configurations in r²SCAN, and then LDA, PBE0, ωB97M-V, Hartree–Fock, MP2 and CCSD(T) (2 atoms): 1,529 s on 32 vCPUs (AMD EPYC).", "a search of the pair's configurations, in all-electron Hartree–Fock in PySCF (2 atoms): 1,035 s on 16 vCPUs (AMD EPYC).", "all-electron runs of a free atom in PySCF, from each high-spin filling of its s and d orbitals: r²SCAN, LDA, PBE0, ωB97M-V, Hartree–Fock, MP2 and CCSD(T) (1 atoms): 360 s on 16 vCPUs (AMD EPYC).", "a wider search of the pair's configurations, in all-electron r²SCAN in PySCF (2 atoms): 330 s on 32 vCPUs (AMD EPYC).", "all-electron r²SCAN single points without spin in PySCF, of the pair and its atoms (2 atoms): 134 s on 16 vCPUs (Intel Xeon)."]}